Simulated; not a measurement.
{"formula": "Pd5PtAg4", "space_group": "P4/mmm", "property": "a calculation that gave no result", "of": {"calculation": "magnetocrystalline anisotropy", "settings": {"functional": "r2SCAN", "self-consistent": false}}, "method": {"name": "magnetocrystalline anisotropy, for the crystal as relaxed in r²SCAN", "program": "dft"}, "notes": ["The remaining notes are on the crystal's structure and ground state.", "The magnetic orders were compared without spin–orbit coupling, which is strong on Pt, and can change which is lowest."], "caution": "The crystal's structure or ground state is in some doubt; see the notes after the results.", "structure": {"cell": {"a": 2.806, "c": 20.079}, "sites": [["Pd", "1a", 0, 0, 0], ["Pd", "2g", 0, 0, 0.2017], ["Pd", "2g", 0, 0, 0.4041], ["Pt", "1d", 0.5, 0.5, 0.5], ["Ag", "2h", 0.5, 0.5, 0.1009], ["Ag", "2h", 0.5, 0.5, 0.3024]], "relaxed_in": "r²SCAN", "starting_structure": "a calculated one from the Alexandria database"}, "ground_state": {"method": "r²SCAN", "program": "dft", "energy_above_hull_meV_per_atom": 22, "magnetic_order": "ferromagnetic", "kind_of_order_is_decided_in_this_method": false}, "notes_on_the_results": {"notes": ["The anisotropy is not settled, since spin–orbit coupling cants the spins or mixes the levels too strongly for second variation to hold. Second variation gives K = −0.144 MJ/m³, which isn't given as a value. Spin–orbit coupling is added to the collinear state by second variation. In r²SCAN the spin moments within atomic spheres are Pd3 0.27, Pt 0.36 μB. The net spin moment gives μ₀M = 0.06 T. The magnetic atoms are taken to be those of Pd3 and Pt. The finest k-mesh has 6,534 points, with 95 empty bands and a smearing of 0.1 eV.", "The remaining notes are on the crystal's structure and ground state.", "The magnetic order is undecided, since the lowest states are too close to rank with confidence. DFT often gives a metal weak moments that the real one lacks, so this one's may not be real.", "Spin–orbit coupling takes the ground state's largest spin moment from 0.37 to 0.21 μB."]}, "run_times": {"this_calculation": ["r²SCAN single point with force-theorem magnetic anisotropy (10 atoms, 242 k-points, spin-polarised): 2.8 min on 4 vCPUs (Intel Xeon).", "r²SCAN single point with force-theorem magnetic anisotropy, 2 runs (10 atoms, 242 k-points, spin-polarised): 3.5 min (1,936-point k-mesh for the non-self-consistent bands) and 5.3 min (6,534-point k-mesh for the non-self-consistent bands) on 16 vCPUs (Intel Xeon).", "pymatgen, Ewald sums of magnetic dipoles: 1 s on 4 vCPUs (AMD EPYC).", "Together these used 2.5 vCPU-hours."]}}